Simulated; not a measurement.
{"title": "Selective deposition: a molecule's loss from a full layer of OctPO₃H₂ [octylphosphonic acid] on methylated amorphous SiO₂ (a model of SiOCH), with 2.8 Si–CH₃ and 1.4 OH per nm², by H₂ [hydrogen]", "notation": "A star marks what is bound to the surface. Where an atom or a bond is called the face's, it may be the layer's.", "scope": "Only a few sorts of loss were searched, and “the by-product” is whatever leaves the layer. No other isomer of what leaves was searched.", "series": [{"series": "Selective deposition: a molecule's loss from a layer of OctPO₃H₂ [octylphosphonic acid] on each surface, by H₂ [hydrogen]", "what_changes": "the surface"}, {"series": "Selective deposition: a molecule's loss from a layer of each inhibitor on methylated amorphous SiO₂ (a model of SiOCH), with 2.8 Si–CH₃ and 1.4 OH per nm², by H₂ [hydrogen]", "what_changes": "the inhibitor"}, {"series": "Selective deposition: a molecule's loss from a layer of OctPO₃H₂ [octylphosphonic acid] on methylated amorphous SiO₂ (a model of SiOCH), with 2.8 Si–CH₃ and 1.4 OH per nm², by each co-reactant", "what_changes": "the co-reactant"}], "method": {"slab": "The slab was cut from a glass that the learned potential PET-MAD-S 1.6 quenched from the melt, and that r²SCAN+rVV10 relaxed to zero stress. Its lower part is held, and the cut bonds there are capped with H or OH. That potential chose which silanols to condense, and CH₃ then took the place of four of the six OH that were left. One OH lies in the open, and the other is sheltered, on a Si that also bears a CH₃. r²SCAN+rVV10 relaxed that, and found none of a learned potential's annealed forms lower. It carries a layer of PC₈H₁₈O₃ from OctPO₃H₂, held by O–Si bonds, in place of some of the face's OH (OctPO₃H₂ + OH* → PC₈H₁₈O₃* + H₂O), with 1 in the cell, or 0.7 per nm². Learned potentials proposed that packing, and it's full by our own criterion. For each sort of loss up to three molecules were tried, from the half that the potential finds better held (or the nearest pairs, for a disulfide), and the easiest is given. A weaker one may go sooner, and the last ones later. For this record DFT relaxed all but the 34 held atoms of the slab's 137 (Si₂₉PC₁₂H₃₇O₅₈), in a periodic cell of 12.05 by 12.04 Å at 91° (1.45 nm²) that is 30 Å high.", "dft": "Plane-wave PAW DFT, with a cutoff of 540 eV (around which the plane waves fade out), the Γ point alone, Gaussian smearing of 0.01 eV and a dipole correction. Each gas is one molecule in a box, at the same cutoff. Structures were converged on r²SCAN+rVV10's own forces, to 0.03 eV/Å unless a doubt says otherwise, by our optimiser, in which a learned potential only chooses the next point. Each energy is then a single point with a search for lower electronic states, magnetic ones included. The values in HSE06-D3(BJ), optB88-vdW, rev-vdW-DF2 and ωB97M-V are such single points on r²SCAN+rVV10's structures, and not those methods' own minima or saddles.", "search_for_poses": "The bound state is the lowest unreacted one that the searches for reactions met, so only places near the reacting sites were tried.", "search_for_reactions": "The sorts of reaction were chosen by rule, from the molecule's groups and the face's sites. Each was searched with the potential PET-MAD (PET-MAD-S 1.6, learned from r²SCAN without spin), with D3(BJ) added, from many docked starts at a few sites of each kind, by climbing from half-made bonds and by driving them. DFT followed the likeliest paths of the likeliest sorts, going by their tops and by how firmly their products are held. A product is its own path's, and a lower one may lie at another site. A saddle has a negative curvature in DFT, and was followed down on both sides. No barrier was searched for between the gas, the bound state and a path's own start. A lower path, or another reaction altogether, may exist.", "warnings": "The optimiser's points go through the program's interface for dynamics, which can warn of a trajectory's energy whenever the search jumps to an unrelated structure. A real change of electronic state at a given structure shows against its single point, and is then listed as a doubt.", "states": "All of these are r²SCAN+rVV10's, unless a key names another method. An atom's number is its place in the cell, and a bonded neighbour is any atom within about 1.3 times the sum of the covalent radii, which at a saddle can be a mere contact. Energies count from the surface before the step, with any arriving gas far away. An imaginary wavenumber is from DFT's curvature along a direction that the optimiser's model gave, so its size is a lower limit. A slab's gap and edges are those of the whole thin slab at its k-points, surface states and underside included, so they aren't the material's own. Where a molecule has no bound empty level, its LUMO is a state of its box. The dipole is the whole cell's, and is positive where its positive end is on top. Lists of vibrations hold the other atoms still, and so can give a smaller imaginary one. Positions are those of the molecule and the atoms that hold it, with the vacuum along +z."}, "known_errors": ["This method's transition states missed our check against measurements: r²SCAN+rVV10 put 18 of 19, mostly of small molecules on silicon and metals, lower against the gas than experiments do, and was off by 0.38 eV on average (76% of their mean size, or 3.7 decades in a rate at 250 °C), and rev-vdW-DF2 by 0.30 eV (59%). A second check judged r²SCAN+rVV10's mean errors by pass marks that we fixed beforehand. Its measurements are mostly of small molecules, and its desorptions mostly of weakly bound ones, near 200 K. The 55 free-energy barriers to desorption from metals were 22% off, mostly too high, which passes, but is no better than guessing one value for all (rev-vdW-DF2 was 30% off, mostly too low, and misses). Without Au and Ag r²SCAN+rVV10's error is 32%, which would miss. The 31 on bare oxides and graphite were 18% off, which passes (rev-vdW-DF2 was 29% off, and misses). The 20 prefactors of desorption were 1.5 decades off, mostly too high, which only just passes, but is no better than guessing one value for all. The 16 free-energy barriers to a first reaction on metals were 26% off, mostly too low, which misses (rev-vdW-DF2 was 26% off, mostly too low, and misses). The 14 free-energy barriers to a layer's decomposition on metals were 51% off, mostly too high, which misses, and is no better than guessing one value for all (rev-vdW-DF2 was 50% off, and misses). The worst was four times too high, in a perfect layer that left its fragments no free site, and 3 more layers gave no value. The 10 chances that a precursor reacts at a collision were 4.2 decades off, too high in 8, which misses, and is no better than guessing one value for all (rev-vdW-DF2 was 4.0 decades off, too high in 8, and misses). About half of those references are our estimates from the dose that saturates a face, whereas the calculation is for its best site. The 12 chances that H₂ or CH₄ reacts at a collision with a metal were 1.6 decades off, too high in 12, which passes (rev-vdW-DF2 was 1.0 decades off, too high in 10, and passes). The 43 full layers' densities were 27% off, which misses. On metals the outcome was right for 42 of 43 molecules that react on heating, and 18 of 27 that leave whole, which misses. Another 5 of its slowest cases hadn't ended. No rate was checked for a precursor of Mo, Ru or Hf, on a native oxide, or for any precursor on a layer.", "Outside the rates, energies are electronic ones, extrapolated to no smearing, with no zero-point, thermal or entropy terms and no spin–orbit coupling. They hold for this slab and coverage, and the slab's size wasn't varied for this case.", "The layer is one small, perfect patch, and its neighbours' rearranging adds noise to every energy. A molecule beside a gap, a step or an earlier loss may go much sooner. One that has made further bonds to the face or to its neighbours, which this layer leaves out, may go much later.", "These are calculated steps on ideal slabs, and no forecast of whether or where a film grows, even where the methods agree. A rule that we built on such steps called 22 of 50 published cases of selective deposition rightly (44%), where always saying “no selectivity” gets 25.", "The SiOCH slab may not be in its lowest form. "], "doubts": ["This is one patch of 1.5 nm² of one glass, whose sites differ from each other and from other patches'. It has strained small rings, and hollows about 5 Å deep. Its methyls are all on top, where a real low-k film also has them inside, and often pores."], "binding": {"value": {"quantity": "adsorption energy, which is negative where it binds. With its sign turned it's the barrier to desorption, if none lies in the way of adsorption", "eV": {"r²SCAN+rVV10": -0.1, "HSE06-D3(BJ)": -0.16, "optB88-vdW": -0.21, "rev-vdW-DF2": -0.11, "ωB97M-V": -0.16}, "agreement": "The slab's 5 methods with dispersion agree on the sign, and span 0.11 eV, about a value near zero."}, "held_by": "no bond or hydrogen bond, going by distances", "shortest_distances_Å": {"its H to the face's O": 2.61}, "states": {"the surface alone": {"bonded_neighbours_Å": {"O38": "Si34 1.63, Si45 1.64", "O63": "Si48 1.62, Si74 1.66"}, "bader_charges_e": {"O38": -1.68, "O63": -1.68}, "gap_eV": {"r²SCAN+rVV10": 5.84, "HSE06-D3(BJ)": 6.82}, "band_edges_from_the_vacuum_eV": {"r²SCAN+rVV10": {"highest_filled": -7.05, "lowest_empty": -1.21}, "HSE06-D3(BJ)": {"highest_filled": -7.82, "lowest_empty": -1.0}}, "dipole_e_Å": 0.02}, "the free molecule": {"bonded_neighbours_Å": {"H138": "H139 0.74", "H139": "H138 0.74"}, "bader_charges_e": {"H138": 0.0, "H139": 0.0}, "homo_lumo_gap_eV": {"r²SCAN+rVV10": 10.91, "HSE06-D3(BJ)": 11.49}}, "the bound molecule": {"bonded_neighbours_Å": {"O38": "Si34 1.63, Si45 1.64", "O63": "Si48 1.62, Si74 1.66", "H138": "H139 0.74", "H139": "H138 0.74"}, "bader_charges_e": {"O38": -1.68, "O63": -1.68, "H138": 0.01, "H139": -0.01, "sum over the atoms from the gas": 0.0}, "gap_eV": {"r²SCAN+rVV10": 5.83, "HSE06-D3(BJ)": 6.77}, "dipole_e_Å": 0.05}}, "vibrations": {"method": "r²SCAN+rVV10, harmonic, with imaginary wavenumbers written as negative", "moving_atoms": "H2", "zero_point_energy_less_the_reactants_eV": 0.05, "wavenumbers_per_cm": [4374, 275, 255, 174, 134, 98]}, "positions_Å": "Si34 14.90 7.02 10.58; O38 16.18 7.03 11.58; Si45 17.02 8.40 11.91; Si48 19.63 2.40 12.03; O63 19.11 2.75 13.53; Si74 19.40 1.89 14.92; H138 16.63 4.90 13.15; H139 17.03 4.31 13.39"}, "reactions": [{"sort": "the group's replacement by the co-reactant", "equation": "C₈H₁₈O₃P* + H₂ → OctPO₃H₂ + H*", "reacting_bonds": {"where_the_path's_search_began": "at a Si atom bonded to four O, for the first molecule that was tried", "bonds_to_form": ["H139–O118", "H138–Si71"], "bonds_to_break": ["H138–H139", "O117–Si71"]}, "outcome": "Two saddles were found on the path.", "doubts": ["Some of these results are doubtful; see the notes after them."], "values": [{"quantity": "barrier, from the bound molecule to the highest saddle", "eV": {"r²SCAN+rVV10": 1.52, "HSE06-D3(BJ)": 1.5, "optB88-vdW": 1.65, "rev-vdW-DF2": 1.47, "ωB97M-V": 1.71}, "agreement": "The slab's 5 methods with dispersion span 0.24 eV, or 16% of r²SCAN+rVV10's value."}, {"quantity": "energy of the highest saddle, from the reactants apart", "eV": {"r²SCAN+rVV10": 1.42, "HSE06-D3(BJ)": 1.34, "optB88-vdW": 1.44, "rev-vdW-DF2": 1.36, "ωB97M-V": 1.55}, "agreement": "The slab's 5 methods with dispersion agree on the sign, and span 0.21 eV, or 15% of r²SCAN+rVV10's value."}, {"quantity": "reaction energy with all the products on the surface, from the reactants apart", "eV": {"r²SCAN+rVV10": 0.98, "HSE06-D3(BJ)": 0.85, "optB88-vdW": 0.91, "rev-vdW-DF2": 0.89, "ωB97M-V": 0.94}, "agreement": "The slab's 5 methods with dispersion agree on the sign, and span 0.13 eV, or 13% of r²SCAN+rVV10's value."}, {"quantity": "reaction energy with the by-product in the gas, from the reactants apart", "eV": {"r²SCAN+rVV10": 1.77, "HSE06-D3(BJ)": 1.75, "optB88-vdW": 1.95, "rev-vdW-DF2": 1.59, "ωB97M-V": 1.81}, "agreement": "The slab's 5 methods with dispersion agree on the sign, and span 0.36 eV, or 20% of r²SCAN+rVV10's value."}, {"quantity": "desorption energy of the by-product, which includes the surface's relaxation afterwards, with no barrier searched for", "eV": {"r²SCAN+rVV10": 0.79, "HSE06-D3(BJ)": 0.91, "optB88-vdW": 1.04, "rev-vdW-DF2": 0.69, "ωB97M-V": 0.87}, "agreement": "The slab's 5 methods with dispersion agree on the sign, and span 0.35 eV, or 44% of r²SCAN+rVV10's value."}], "states": [{"state": "the path's start", "is": "a minimum", "energy_eV": -0.03, "lengths_Å": {"H139–O118": 2.47, "H138–Si71": 5.05, "H138–H139": 0.75, "O117–Si71": 1.63}}, {"state": "saddle 1", "is": "a saddle", "energy_eV": 1.42, "lengths_Å": {"H139–O118": 1.15, "H138–Si71": 1.65, "H138–H139": 1.07, "O117–Si71": 1.74}, "angles_deg": {"H138–H139–O118": 164, "H139–H138–Si71": 118, "O117–Si71–H138": 88}, "imaginary_wavenumber_per_cm": 450, "bonded_neighbours_Å": {"Si71": "H138 1.65, O78 1.65, O65 1.67, O66 1.68, O117 1.74", "O117": "P116 1.54, Si71 1.74", "O118": "H139 1.15, P116 1.53", "H138": "Si71 1.65", "H139": "O118 1.15"}, "bader_charges_e": {"Si71": 3.31, "O117": -1.62, "O118": -1.44, "H138": -0.6, "H139": 0.51}, "gap_eV": {"r²SCAN+rVV10": 5.65, "HSE06-D3(BJ)": 6.35}, "dipole_e_Å": 0.38}, {"state": "intermediate 1", "is": "a minimum", "energy_eV": 1.23, "lengths_Å": {"H139–O118": 0.98, "H138–Si71": 1.52, "H138–H139": 2.12, "O117–Si71": 1.8}}, {"state": "saddle 2", "is": "a saddle", "energy_eV": 1.33, "lengths_Å": {"H139–O118": 0.97, "H138–Si71": 1.5, "H138–H139": 2.42, "O117–Si71": 2.01}, "angles_deg": {"H138–H139–O118": 99, "H139–H138–Si71": 94, "O117–Si71–H138": 80}, "imaginary_wavenumber_per_cm": 48, "bonded_neighbours_Å": {"Si71": "H138 1.50, O65 1.65, O78 1.68, O66 1.68, O117 2.01", "O117": "P116 1.51, Si71 2.01", "O118": "H139 0.97, P116 1.58", "H138": "Si71 1.50", "H139": "O118 0.97"}, "bader_charges_e": {"Si71": 3.26, "O117": -1.58, "O118": -1.42, "H138": -0.72, "H139": 0.64}, "gap_eV": {"r²SCAN+rVV10": 5.76, "HSE06-D3(BJ)": 6.64}, "dipole_e_Å": 0.32}, {"state": "the path's end", "is": "a minimum", "energy_eV": 0.98, "lengths_Å": {"H139–O118": 0.98, "H138–Si71": 1.46, "H138–H139": 3.97, "O117–Si71": 3.3}, "bonded_neighbours_Å": {"Si71": "H138 1.46, O65 1.62, O78 1.62, O66 1.65", "O117": "P116 1.47", "O118": "H139 0.98, P116 1.59", "H138": "Si71 1.46", "H139": "O118 0.98"}, "bader_charges_e": {"Si71": 3.24, "O117": -1.54, "O118": -1.43, "H138": -0.7, "H139": 0.64}, "gap_eV": {"r²SCAN+rVV10": 5.55, "HSE06-D3(BJ)": 6.54}, "dipole_e_Å": 0.01}, {"state": "the surface after the step", "is": "a minimum", "lengths_Å": {"H138–Si71": 1.47}, "bonded_neighbours_Å": {"Si71": "H138 1.47, O78 1.62, O65 1.62, O66 1.65", "H138": "Si71 1.47"}, "bader_charges_e": {"Si71": 3.24, "H138": -0.7}, "gap_eV": {"r²SCAN+rVV10": 6.38, "HSE06-D3(BJ)": 7.42}, "band_edges_from_the_vacuum_eV": {"r²SCAN+rVV10": {"highest_filled": -7.72, "lowest_empty": -1.33}, "HSE06-D3(BJ)": {"highest_filled": -8.55, "lowest_empty": -1.13}}, "dipole_e_Å": -0.1}, {"state": "the leaving gas", "is": "a molecule of PC₈H₁₉O₃", "lengths_Å": {"H139–O118": 0.96}, "bonded_neighbours_Å": {"O117": "P116 1.47", "O118": "H139 0.96, P116 1.60", "H139": "O118 0.96"}, "bader_charges_e": {"O117": -1.54, "O118": -1.4, "H139": 0.61}, "homo_lumo_gap_eV": {"r²SCAN+rVV10": 6.79, "HSE06-D3(BJ)": 7.32}}], "vibrations_at_its_top": {"method": "r²SCAN+rVV10, harmonic, with imaginary wavenumbers written as negative", "moving_atoms": "C8H20O4PSi", "zero_point_energy_less_the_reactants_eV": 0.14, "wavenumbers_per_cm": [3795, 3098, 3087, 3077, 3073, 3059, 3044, 3034, 3032, 3018, 3016, 3009, 3006, 2998, 2996, 2990, 2983, 2978, 1885, 1613, 1504, 1497, 1495, 1491, 1482, 1479, 1476, 1473, 1434, 1399, 1395, 1384, 1379, 1349, 1343, 1342, 1324, 1322, 1321, 1301, 1286, 1258, 1242, 1228, 1210, 1195, 1148, 1136, 1101, 1081, 1078, 1070, 1058, 1044, 1028, 1021, 1017, 1011, 989, 937, 903, 900, 855, 847, 796, 780, 754, 741, 731, 717, 643, 576, 527, 490, 476, 446, 430, 364, 357, 335, 312, 289, 263, 254, 234, 214, 191, 186, 158, 156, 145, 116, 108, 89, 81, 65, 53, 50, 36, 29, -7, -425]}, "positions_Å": {"saddle 1": "O65 10.64 1.68 13.45; O66 10.66 -0.81 13.91; Si71 10.26 0.62 14.68; O78 8.76 1.25 14.97; C108 21.56 -3.08 18.70; C109 20.76 -1.78 18.70; C110 19.26 -2.01 18.79; C111 18.45 -0.75 18.48; C112 16.95 -0.99 18.42; C113 16.18 0.18 17.83; C114 14.68 -0.10 17.75; C115 13.98 0.84 16.75; P116 12.22 0.84 16.93; O117 11.52 1.34 15.65; O118 11.64 -0.52 17.31; O119 12.00 1.89 18.09; H120 22.63 -2.88 18.64; H121 21.37 -3.66 19.60; H122 21.29 -3.70 17.84; H123 21.09 -1.14 19.52; H124 20.97 -1.23 17.77; H125 18.99 -2.39 19.78; H126 18.97 -2.79 18.07; H127 18.67 0.03 19.22; H128 18.78 -0.35 17.52; H129 16.56 -1.24 19.42; H130 16.76 -1.87 17.80; H131 16.56 0.37 16.83; H132 16.35 1.09 18.41; H133 14.51 -1.13 17.42; H134 14.23 -0.01 18.74; H135 14.31 1.88 16.88; H136 14.22 0.55 15.72; H137 11.09 1.96 18.39; H138 9.93 -0.37 15.95; H139 10.72 -0.59 16.63", "the surface after the step": "O65 10.77 1.81 13.42; O66 10.59 -0.81 13.88; Si71 10.32 0.69 14.50; O78 8.78 1.01 14.84; H138 11.13 0.83 15.71"}, "notes_on_the_results": {"doubts": ["In saddle 1 the molecule comes within 2.2 Å of its periodic image, so the values are those of a crowded layer."]}}], "rates": {"about": "Rates are by transition-state theory, from each named method's energies on r²SCAN+rVV10's structures, with a value for each temperature. The spread is the range of the methods' logarithms. rev-vdW-DF2 and optB88-vdW are close kin, so their agreement shows little. Gases are ideal, with their translation, rigid rotation, symmetry number and spin. Calculated vibrations are r²SCAN+rVV10's harmonic ones, of the whole molecule and of the surface's light atoms that it engages. A small imaginary one counts as real, and any under 50 cm⁻¹ is raised to that. Every site is taken to cover 0.2 nm², to match the calculated one, to ignore its neighbours and to trap each molecule that strikes it while it's empty. Desorption follows from that by detailed balance. “At once” marks a constant over kT/h, about 10¹³ s⁻¹, where this theory fails and no spread is given. A reaction's rate is how fast an unreacted site is converted for good, if that were its only reaction. A layer's group that leaves as a molecule counts as lost only once it's in the gas. The rate includes the wait for a molecule, so it can't exceed the collisions, and methods that all reach that limit may still differ on the barrier. Tunnelling, other conformers and a weakly bound molecule's free gliding are left out, so the spread isn't the whole error. These are single steps on an ideal face, and not rates of growth.", "celsius": [150, 250, 350, 450], "gas_pressure_Pa": 10, "log10_collisions_with_a_site_per_second": [5.3, 5.2, 5.2, 5.1], "the_whole_molecule": {"vibrations": "calculated", "entropy_of_adsorption_J_per_mol_K_at_250_C_and_1_bar": -74, "desorption": {"log10_prefactor_per_second_at_250_C": 12.9, "arrhenius_activation_energy_eV_at_250_C": {"r²SCAN+rVV10": 0.01, "rev-vdW-DF2": 0.02, "optB88-vdW": 0.12, "HSE06-D3(BJ)": 0.07, "ωB97M-V": 0.06}, "log10_rate_constant_per_second": {"r²SCAN+rVV10": [12.8, 12.8, 12.8, 12.8], "rev-vdW-DF2": [12.6, 12.7, 12.7, 12.7], "optB88-vdW": [11.4, 11.7, 11.9, 12.0], "HSE06-D3(BJ)": [12.0, 12.2, 12.3, 12.4], "ωB97M-V": [12.1, 12.3, 12.3, 12.4], "spread": [1.4, 1.1, 0.9, 0.8]}}, "log10_share_of_sites_taken_if_it_did_not_react": {"r²SCAN+rVV10": [-7.5, -7.6, -7.6, -7.6], "rev-vdW-DF2": [-7.4, -7.5, -7.5, -7.6], "optB88-vdW": [-6.2, -6.5, -6.7, -6.9], "HSE06-D3(BJ)": [-6.8, -7.0, -7.1, -7.2], "ωB97M-V": [-6.8, -7.0, -7.2, -7.2], "spread": [1.3, 1.1, 0.9, 0.7]}}, "reactions": [{"equation": "C₈H₁₈O₃P* + H₂ → OctPO₃H₂ + H*", "vibrations": "calculated", "over_its_transition_state_from_the_bound_molecule": {"log10_prefactor_per_second_at_250_C": 10.7, "arrhenius_activation_energy_eV_at_250_C": {"r²SCAN+rVV10": 1.51, "rev-vdW-DF2": 1.47, "optB88-vdW": 1.65, "HSE06-D3(BJ)": 1.49, "ωB97M-V": 1.7}, "log10_rate_constant_per_second": {"r²SCAN+rVV10": [-7.3, -3.9, -1.5, 0.1], "rev-vdW-DF2": [-6.8, -3.4, -1.2, 0.4], "optB88-vdW": [-8.9, -5.2, -2.6, -0.8], "HSE06-D3(BJ)": [-7.1, -3.7, -1.4, 0.3], "ωB97M-V": [-9.6, -5.7, -3.1, -1.2], "spread": [2.8, 2.3, 1.9, 1.6]}}, "log10_reverse_rate_constant_per_second": {"r²SCAN+rVV10": [8.2, 8.9, 9.4, 9.8], "rev-vdW-DF2": [7.8, 8.6, 9.2, 9.6], "optB88-vdW": [7.1, 8.0, 8.7, 9.2], "HSE06-D3(BJ)": [7.6, 8.4, 9.0, 9.5], "ωB97M-V": [6.1, 7.3, 8.1, 8.6], "spread": [2.1, 1.6, 1.3, 1.2]}, "desorption_of_its_by_product": {"log10_rate_constant_per_second": {"r²SCAN+rVV10": [11.7, "at once", "at once", "at once"], "rev-vdW-DF2": [12.9, "at once", "at once", "at once"], "optB88-vdW": [8.7, 10.9, 12.3, "at once"], "HSE06-D3(BJ)": [10.3, 12.2, "at once", "at once"], "ωB97M-V": [10.7, 12.5, "at once", "at once"], "spread": [4.2, null, null, null]}}, "log10_chance_that_a_colliding_molecule_reacts_before_it_leaves": {"r²SCAN+rVV10": [-20.1, -16.7, -14.3, -12.6], "rev-vdW-DF2": [-19.4, -16.1, -13.9, -12.3], "optB88-vdW": [-20.4, -16.9, -14.5, -12.8], "HSE06-D3(BJ)": [-19.1, -15.9, -13.7, -12.1], "ωB97M-V": [-21.7, -18.0, -15.4, -13.6], "spread": [2.6, 2.1, 1.7, 1.5]}, "log10_rate_per_site_per_second": {"r²SCAN+rVV10": [-14.8, -11.5, -9.2, -7.5], "rev-vdW-DF2": [-14.2, -10.9, -8.7, -7.1], "optB88-vdW": [-15.1, -11.7, -9.4, -7.7], "HSE06-D3(BJ)": [-13.9, -10.7, -8.5, -7.0], "ωB97M-V": [-16.4, -12.8, -10.3, -8.4], "spread": [2.5, 2.1, 1.8, 1.4]}}]}, "run_times": ["r²SCAN+rVV10 relaxation, with the learned potential PET-MAD choosing the steps, 6 runs (108 to 139 atoms): 41 to 231 s each on 16 vCPUs (AMD EPYC, Intel Xeon).", "r²SCAN+rVV10 single point, with a search for lower electronic states, 11 runs (108 to 139 atoms): 62 to 403 s each on 16 vCPUs (AMD EPYC, Intel Xeon).", "r²SCAN+rVV10 relaxation of a molecule in the DFT code, with the learned potential PET-MAD choosing the steps (2 atoms): 13 s on 8 vCPUs (AMD EPYC).", "r²SCAN+rVV10 single point of a molecule in the DFT code, with a search for lower electronic states (2 atoms): 18 s on 8 vCPUs (AMD EPYC).", "search for the step's paths with the learned potential PET-MAD and D3(BJ) (139 atoms): 2,975 s on 32 vCPUs (AMD EPYC).", "r²SCAN+rVV10 search for saddles and their ends in the DFT code, with the learned potential PET-MAD choosing the steps (139 atoms): 1,000 s on 16 vCPUs (AMD EPYC).", "r²SCAN+rVV10 relaxation of a molecule in the DFT code, with the learned potential PET-MAD choosing the steps (31 atoms): 170 s on 16 vCPUs (Intel Xeon).", "r²SCAN+rVV10 single point of a molecule in the DFT code, with a search for lower electronic states (31 atoms): 87 s on 16 vCPUs (AMD EPYC).", "anneals by molecular dynamics, and relaxations with a learned potential, and not DFT (108 atoms): 53 s on one shared H100.", "rev-vdW-DF2 single point of a molecule in the DFT code, with a search for lower electronic states (2 atoms): 10 s on 8 vCPUs (AMD EPYC).", "optB88-vdW single point of a molecule in the DFT code, with a search for lower electronic states (2 atoms): 10 s on 8 vCPUs (AMD EPYC).", "HSE06-D3(BJ) single point of a molecule in the DFT code, with a search for lower electronic states (2 atoms): 9 s on 8 vCPUs (AMD EPYC).", "ωB97M-V single point of a molecule in the DFT code, with a search for lower electronic states (2 atoms): 25 s on 8 vCPUs (AMD EPYC).", "rev-vdW-DF2 single point of a molecule in the DFT code, with a search for lower electronic states (31 atoms): 36 s on 16 vCPUs (AMD EPYC).", "optB88-vdW single point of a molecule in the DFT code, with a search for lower electronic states (31 atoms): 31 s on 16 vCPUs (AMD EPYC).", "HSE06-D3(BJ) single point of a molecule in the DFT code, with a search for lower electronic states (31 atoms): 134 s on 16 vCPUs (Intel Xeon).", "ωB97M-V single point of a molecule in the DFT code, with a search for lower electronic states (31 atoms): 249 s on 16 vCPUs (Intel Xeon).", "rev-vdW-DF2 single point, with a search for lower electronic states (137 atoms): 112 s on 16 vCPUs (Intel Xeon).", "optB88-vdW single point, with a search for lower electronic states (137 atoms): 113 s on 16 vCPUs (Intel Xeon).", "HSE06-D3(BJ) single point, with a search for lower electronic states (137 atoms): 224 s on 16 vCPUs (AMD EPYC).", "ωB97M-V single point, with a search for lower electronic states (137 atoms): 529 s on 16 vCPUs (AMD EPYC).", "rev-vdW-DF2 single points on 5 structures in the DFT code, with a search for lower electronic states (139 atoms): 235 s on 16 vCPUs (AMD EPYC).", "optB88-vdW single points on 5 structures in the DFT code, with a search for lower electronic states (139 atoms): 511 s on 16 vCPUs (Intel Xeon).", "HSE06-D3(BJ) single points on 5 structures in the DFT code, with a search for lower electronic states (139 atoms): 1,267 s on 16 vCPUs (AMD EPYC).", "ωB97M-V single points on 5 structures in the DFT code, with a search for lower electronic states (139 atoms): 2,272 s on 16 vCPUs (AMD EPYC).", "r²SCAN+rVV10 force constants by finite differences in the DFT code, 18 runs (31 to 139 atoms): 125 to 5,505 s each on 16 vCPUs (AMD EPYC, Intel Xeon).", "r²SCAN+rVV10 force constants by finite differences in the DFT code (2 atoms): 25 s on 8 vCPUs (AMD EPYC)."]}